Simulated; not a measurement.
{"material": "amorphous Sb₃₄Ge₁₇Se₄₉", "family": "infrared chalcogenide glasses", "design": {"base": "Se", "second": "Sb", "second_percent": 34, "third": "Ge", "third_percent": 17, "fourth": null, "fourth_percent": 0}, "nominal_atomic_percent": {"Ge": 17.0, "Sb": 34.0, "Se": 49.0}, "method": "One cell of this glass, which learned potentials quenched from the melt and DFT then relaxed. One cell's values scatter about the glass's. The melts were cooled under a load, which was chosen to bring six trial glasses near their measured densities. So fast a quench leaves more disorder than a real glass has, and the composition may really crystallise or unmix. VASP then calculated the cells in r²SCAN+rVV10 at one k-point, without spin. A cell counts as relaxed if no force is over 0.15 eV/Å. A learned potential proposes how the ions follow a strain or a field, and directions in which it slides are pinned. That can leave one cell's modulus a fifth too high. The moduli are Voigt's averages, an upper bound. Neighbours are counted within 0.4 Å of the sum of their covalent radii but not across four-membered rings, and their means are over the atoms. The mean bond length averages each kind of bond's median. The formation energy is from the elements' crystals and molecules, whose runs had their own cutoff and k-meshes, with no correction. The electrons' responses are plain r²SCAN's. The spectrum is of independent electrons on a finer mesh, with the empty bands raised by HSE06's shift. Tauc's line is fitted where α is 100,000 to 400,000 per cm. The index is at 1550 nm, from that spectrum alone. The index leaves out the defects' absorption, below the Tauc gap or under 0.25 eV in r²SCAN. A nearly gapless cell's index can be a fifth from the others'.", "check_against_measurements": {"summary": "Against measurements on chalcogenide films and glasses, this method's mean error, and its root-mean-square error in a change, were: density 3% low and 4% (32 cases, and 1 with no value); Young's modulus 14% low and 20% (32 cases); index 7% high and 11% (18 cases); dielectric constant κ 4% high and 24% (8 cases, and 2 with no value); Tauc gap 22% low and 29% (27 cases). Over amorphous materials of all sorts, they were 1% high and 2% for 50 bond lengths, and 1% high and 13% for 53 coordination numbers. Between like materials the Tauc gap did no better than predicting no change. There were too few cases to judge dielectric constant κ. No formation energy or thermal conductivity was compared.", "properties": {"density": {"bar": "met", "least_change_taken_as_resolved": "10%"}, "Young's modulus": {"bar": "missed, with an error in a change of 20%, against a bar of 13% and 44% for predicting no change", "least_change_taken_as_resolved": "22%"}, "refractive index": {"bar": "missed, with an error in a change of 11%, against a bar of 3.5% and 22% for predicting no change", "least_change_taken_as_resolved": "13%"}, "mean bond length": {"bar": "missed, with an error in a change of 2.7% among films, against a bar of 2% and 22% for predicting no change", "least_change_taken_as_resolved": "4%"}, "mean coordination number": {"bar": "missed, with an error in a change of 13% (15% among films), against a bar of 10% and 69% for predicting no change", "least_change_taken_as_resolved": "17%"}}, "failed": {"Tauc gap, between like materials": "an error in a change of 29%, against a bar of 9% and 24% for predicting no change"}}, "atoms_in_the_cell": {"Ge": 17, "Sb": 34, "Se": 49}, "density_g_per_cm3": 5.208, "youngs_modulus_gpa": 23.624, "mean_coordination": 2.68, "mean_bond_length_angstrom": 2.627, "formation_energy_ev_per_atom": -0.119, "refractive_index": 3.689, "tauc_gap_ev": 0.916, "bulk_modulus_gpa": 18.459, "shear_modulus_gpa": 9.18, "hse06_gap_between_levels_at_gamma_ev": 1.183, "failures": ["It gave no response to a field. The electrons didn't reach self-consistency."], "structure_from_the_learned_potential": {"cubic_cell_side_angstrom": 14.282, "positions_angstrom": {"Ge": [[9.2, 0.964, 14.177], [6.839, 12.283, 6.983], [0.235, 0.851, 10.649], [8.015, 9.949, 4.559], [5.045, 6.669, 10.323], [0.925, 5.222, 0.371], [6.263, 3.646, 0.584], [5.113, 13.366, 1.229], [11.016, 7.973, 4.704], [13.927, 9.65, 13.299], [4.214, 6.848, 3.507], [3.467, 0.166, 6.548], [12.389, 5.205, 2.087], [0.182, 14.174, 4.568], [4.29, 5.571, 6.772], [8.021, 7.392, 1.058], [12.463, 12.633, 12.316]], "Sb": [[10.951, 5.301, 10.239], [10.539, 12.022, 6.442], [8.888, 5.49, 2.841], [5.342, 9.773, 9.508], [10.102, 4.065, 7.555], [13.097, 9.961, 9.352], [3.223, 3.378, 8.797], [3.961, 7.716, 0.326], [7.306, 10.267, 11.531], [5.137, 12.615, 9.019], [7.918, 7.458, 11.569], [7.562, 3.787, 8.931], [5.692, 3.114, 5.414], [11.471, 2.276, 3.404], [11.399, 0.306, 1.25], [9.62, 10.559, 1.451], [9.803, 7.848, 9.436], [4.054, 9.49, 6.122], [0.807, 6.657, 7.767], [5.291, 1.607, 7.891], [12.985, 2.139, 7.758], [3.44, 2.159, 3.713], [12.482, 6.321, 12.604], [13.872, 13.718, 8.433], [10.055, 1.54, 11.681], [1.828, 11.742, 2.363], [8.682, 4.141, 11.587], [7.368, 1.067, 4.214], [6.513, 13.532, 12.005], [12.676, 2.299, 13.778], [13.623, 10.798, 3.457], [0.624, 8.167, 4.122], [3.421, 10.213, 11.748], [3.524, 1.628, 12.99]], "Se": [[2.642, 1.036, 10.381], [2.833, 7.705, 12.212], [0.38, 12.032, 5.562], [11.089, 8.535, 2.359], [0.407, 4.901, 12.39], [12.197, 0.406, 5.092], [11.156, 9.49, 10.977], [6.229, 6.534, 13.968], [9.565, 8.066, 13.603], [1.447, 1.421, 6.007], [0.725, 0.015, 2.305], [12.522, 11.356, 0.138], [8.635, 13.939, 10.568], [3.333, 7.25, 8.455], [9.308, 2.785, 4.771], [11.095, 4.716, 14.162], [6.362, 4.77, 2.92], [0.028, 0.127, 12.955], [12.825, 6.508, 5.016], [7.187, 9.484, 2.024], [8.075, 14.263, 6.517], [10.526, 1.682, 8.394], [3.656, 13.383, 13.474], [8.439, 2.724, 1.256], [7.636, 13.335, 0.121], [13.941, 7.044, 1.2], [14.223, 3.381, 1.583], [4.38, 4.368, 10.862], [0.122, 11.274, 11.256], [9.302, 11.967, 3.635], [5.647, 7.383, 5.566], [1.784, 10.307, 0.176], [6.903, 6.217, 8.525], [4.172, 13.989, 4.313], [2.996, 12.322, 7.57], [11.714, 9.639, 6.278], [5.957, 1.766, 12.02], [4.851, 1.602, 1.449], [3.279, 9.369, 3.641], [8.553, 10.752, 7.6], [14.102, 7.565, 9.965], [3.21, 5.147, 0.776], [13.626, 3.004, 10.167], [2.584, 5.579, 4.941], [1.024, 8.975, 6.619], [8.962, 6.837, 5.113], [11.559, 12.683, 8.941], [5.882, 11.293, 4.988], [5.448, 10.268, 13.408]]}}, "structure_relaxed_by_dft": {"cubic_cell_side_angstrom": 14.338, "positions_angstrom": {"Ge": [[8.949, 1.059, 14.204], [6.961, 12.377, 6.973], [0.195, 0.821, 10.65], [8.048, 9.926, 4.678], [5.065, 6.678, 10.357], [0.832, 5.416, 0.631], [5.969, 3.982, 0.732], [4.976, 13.217, 1.286], [11.046, 8.024, 4.685], [14.148, 9.602, 13.268], [4.532, 6.945, 3.466], [3.404, 0.058, 6.62], [12.43, 5.421, 2.458], [0.125, 14.236, 4.527], [4.675, 5.753, 6.769], [8.132, 7.346, 1.018], [12.443, 12.408, 12.166]], "Sb": [[11.093, 5.256, 10.363], [10.709, 12.036, 6.404], [9.022, 5.454, 2.829], [5.607, 9.821, 9.44], [10.087, 4.104, 7.79], [13.318, 9.831, 9.304], [3.065, 3.101, 9.144], [4.028, 8.007, 0.215], [7.545, 10.263, 11.492], [5.343, 12.739, 9.061], [8.078, 7.45, 11.59], [7.576, 3.73, 9.153], [5.691, 3.048, 5.461], [11.491, 2.344, 3.324], [11.165, 0.406, 1.211], [9.535, 10.639, 1.5], [9.97, 7.797, 9.473], [4.078, 9.659, 6.053], [1.031, 6.588, 7.627], [5.218, 1.562, 7.936], [13.007, 2.155, 7.742], [3.457, 2.088, 3.72], [12.477, 6.312, 12.883], [13.9, 13.78, 8.403], [10.103, 1.388, 11.794], [1.854, 11.865, 2.307], [8.875, 4.054, 11.793], [7.396, 1.026, 4.201], [6.213, 13.56, 12.094], [12.29, 2.3, 13.614], [13.697, 10.834, 3.321], [0.76, 8.251, 3.974], [3.63, 10.315, 11.596], [3.592, 1.74, 13.531]], "Se": [[2.631, 0.956, 10.686], [2.902, 7.847, 12.204], [0.305, 12.062, 5.475], [11.07, 8.632, 2.372], [0.365, 4.907, 12.709], [12.212, 0.484, 5.061], [11.389, 9.41, 10.969], [6.309, 6.434, 14.015], [9.669, 8.141, 13.653], [1.441, 1.379, 5.996], [0.602, 0.072, 2.254], [12.588, 11.195, 14.335], [8.0, 13.681, 10.291], [3.454, 7.315, 8.455], [9.315, 2.779, 4.685], [10.978, 4.699, 14.251], [6.433, 4.917, 3.08], [14.039, 0.013, 12.835], [12.915, 6.556, 4.875], [7.229, 9.404, 2.019], [8.256, 14.309, 6.466], [10.576, 1.667, 8.414], [3.339, 13.512, 13.775], [8.242, 3.019, 1.038], [7.501, 13.362, 0.09], [13.77, 7.273, 1.151], [0.049, 3.89, 2.257], [4.331, 4.41, 10.97], [0.215, 11.233, 11.176], [9.235, 11.996, 3.685], [5.881, 7.674, 5.593], [1.941, 10.375, 0.138], [7.018, 6.218, 8.665], [4.155, 13.989, 4.378], [3.029, 12.289, 7.643], [11.79, 9.57, 6.325], [5.882, 1.788, 12.283], [5.029, 1.432, 1.594], [3.294, 9.539, 3.568], [8.658, 10.748, 7.472], [14.191, 7.377, 9.79], [3.148, 5.542, 0.915], [13.785, 3.021, 10.152], [2.947, 5.663, 4.866], [1.058, 8.924, 6.517], [9.063, 6.786, 5.126], [11.584, 12.716, 8.912], [5.943, 11.39, 4.992], [5.588, 10.334, 13.351]]}}, "run_times": ["melt and quench on a learned NEP in LAMMPS, and an anneal on PET-MAD-S 1.6, 6 runs (100 atoms): 995 to 1,332 s each on 4 vCPUs (AMD EPYC).", "r²SCAN+rVV10 relaxation in VASP, 6 runs (100 atoms): 365 to 1,662 s each on 16 vCPUs (AMD EPYC, Intel Xeon).", "r²SCAN response to a field in VASP, 3 runs (100 atoms): 1,494 to 2,938 s each on 16 vCPUs (AMD EPYC, Intel Xeon).", "r²SCAN+rVV10 force constants in VASP, 3 runs (100 atoms): 497 to 798 s each on 16 vCPUs (AMD EPYC, Intel Xeon).", "r²SCAN+rVV10 elastic constants in VASP, 6 runs (100 atoms): 607 to 1,235 s each on 16 vCPUs (AMD EPYC, Intel Xeon).", "HSE06 levels in VASP, 4 runs (100 atoms): 159 to 224 s each on 16 vCPUs (AMD EPYC, Intel Xeon).", "r²SCAN optical spectrum in VASP, 4 runs (100 atoms): 374 to 752 s each on 16 vCPUs (AMD EPYC, Intel Xeon).", "r²SCAN response to a field in VASP, with no result: 6,888 s on 16 vCPUs (Intel Xeon)."]}